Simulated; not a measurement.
{"property": "binding of a point defect to a dislocation", "host": "BP", "host_structure": "zinc-blende", "dislocation": "30° Shockley partial", "burgers_vector": "1/6⟨112⟩, 1.85 Å long", "line": "⟨110⟩", "glide_plane": "{111}", "core": "B core", "form": "glide set, with its core atoms paired along the line", "defect": "P vacancy", "series": ["Substitutes for P, and its vacancy, at the 30° Shockley partial (B core) in BP, by defect", "P vacancy at the dislocations of BP, by dislocation"], "definition": "The defect's energy in the perfect crystal less that at its best place found at the core, each over the same cell without it, so that a positive value means attraction. The defect is defined by the atoms added and removed, and may take any shape. The main value has the Fermi level at the middle of each method's own gap, and on each side the charge that HSE06 makes stable there, among those found. The cores' own bands keep their filling.", "cell": "A periodic cell of 576 atoms, 12.8 Å long along the line, has two straight dislocations of opposite sign, joined by a ribbon of intrinsic stacking fault. Each lies 15 Å from the nearest other, and the cell was strained to cancel its mean stress, except along the line. The two cores are chemically unlike, and can carry opposite charges, which shifts each one's electrostatic potential. One dislocation takes the defect.", "method": "Plane-wave PAW DFT in our DFT code, at 0 K, with no vibrations or spin–orbit coupling. Every run has a cutoff of 330 eV (the middle of its fade, and below the program's default for many elements) and Gaussian smearing of 0.01 eV. r²SCAN relaxed the structures, at its own lattice. The values in HSE06 and a dielectric-dependent r²SCAN hybrid (11.4% exact exchange, which is 1/ε∞ in r²SCAN) are single points on those. Each supercell's energy follows our DFT code's search for lower electronic states, magnetic ones included. The reference is a perfect supercell of 576 atoms with the same length along the line. Forces are under 0.02 eV/Å, at the k-point (¼, ¼, ¼). Charged cells have Kumagai and Oba's correction, with r²SCAN's static permittivity (a mean of 8.8), and the two cells are aligned by the potential at the atoms farthest from the cores. A charge counts only where our own test finds its carriers bound to the defect, and not spread through the cell or along a core. A carrier that only a hybrid's own relaxation would trap is missed.", "search": "At the core the learned potential PET-MAD made 68 relaxations, from unlike sites and from random leaps. At each charge of the main search another learned potential relaxed 48 starts. In 156 more in all, a neighbour had filled the vacancy. DFT relaxed 32 structures: the lowest of those and some sites picked for their strain or bonding, and at other charges its own lowest and some with a bond opened. The perfect crystal was searched likewise, with 11 in DFT.", "known_errors": "This kind of calculation missed its small check against measurements. In Si, r²SCAN binds neutral O 44% and neutral B 90% more strongly than measured, and neutral Au 53% more weakly, though measurements average over sites. A weaker check of sites, mostly against images of nitride alloys, passed with 9 of 10: in eight cases in GaN, AlN and diamond (four from one experiment) r²SCAN puts the solute on the observed side of the core, as its size alone would, and in GaN it picks the dislocation that gathers more Al, but not the one that gathers more Mg. Binding energies in other hosts, and the charge levels, are unchecked. In 15 repeats, a cell with 1.8 times the atoms changed r²SCAN's binding by 0.025 eV (3%) on average, and by up to 0.08 eV (20%) for a charged dopant in GaAs. In 5, a longer line changed it by 0.016 eV (1%) on average. In 29 random cases, two searches from different seeds, one twice as wide and neither with exchanges of atoms, gave main values within 0.05 eV in 25. For a vacancy and an interstitial in SiC they differed by 0.6 and 0.7 eV (19 and 66%). In 6 cases the energy at some charge differed by over 0.1 eV, so the other charges and the levels are less sure. On 67 bindings in 14 semiconductors, r²SCAN in VASP differed by 0.024 eV (2%) on average, and at most by 0.18 eV (43%), for Cu in InP. That leaves out five in which VASP ended in another spin state, and those in which it gave no value. In 58 tests of r²SCAN, PBEsol and RPBE on small cells, these settings gave forces within 0.5% of those at 600 eV with the default cores.", "charge": {"at_the_core": 0, "in_the_perfect_crystal": -1}, "binding_energy_eV": {"r²SCAN": 1.53, "HSE06": 1.59, "dielectric-dependent r²SCAN hybrid": 1.58}, "by_charge": {"+3": {"r²SCAN at the core": "leaves holes in a band", "r²SCAN in the perfect crystal": "leaves holes in a band"}, "+1": {"r²SCAN at the core": "2 P + 2 B at 1.69–2.54 Å from the defect's middle, 0.0 μB", "r²SCAN in the perfect crystal": "4 B at 2.12 Å from the defect's middle, 0.0 μB", "binding_eV": {"r²SCAN": 1.9, "HSE06": 1.81}}, "0": {"r²SCAN at the core": "2 P + 2 B at 1.70–2.50 Å from the defect's middle, 1.0 μB", "r²SCAN in the perfect crystal": "3 P + 1 B at 1.96–2.37 Å from the defect's middle, 1.0 μB", "binding_eV": {"r²SCAN": 1.89, "HSE06": 2.08}}, "−1": {"r²SCAN at the core": "2 P + 2 B at 1.63–2.45 Å from the defect's middle, 0.0 μB", "r²SCAN in the perfect crystal": "3 P + 1 B at 1.97–2.37 Å from the defect's middle, 2.0 μB", "binding_eV": {"r²SCAN": 1.26, "HSE06": 1.29}}, "−2": {"r²SCAN at the core": "not calculated", "r²SCAN in the perfect crystal": "3 P + 1 B at 1.91–2.36 Å from the defect's middle, 1.0 μB"}, "−3": {"r²SCAN at the core": "changes the other dislocation's bonds, probably by passing carriers to it", "r²SCAN in the perfect crystal": "3 P + 1 B at 1.91–2.35 Å from the defect's middle, 0.0 μB, and metastable, as freeing carriers to a band gains 0.34 eV"}}, "charge_levels": {"about": "Transitions between the charges that count, in eV above the perfect crystal's valence edge, so with no shallow, hydrogen-like ones. HSE06 has only the charges that r²SCAN makes stable, or nearly so, in or near its gap, at the core or in the crystal. The core's are given only within the window in which the clean core stays neutral, as judged by the clean array's bands and by opening a bond to trap two carriers.", "r²SCAN": {"crystal's_gap": 1.42, "in_the_perfect_crystal": {"+1/−1": 0.37, "−1/−2": 1.22}, "window": [0.15, 1.15], "at_the_core": {"+1/0": 0.4, "0/−1": 0.98}, "binding_eV_with_the_Fermi_level_at_the_window's_ends": [1.9, 1.26]}, "HSE06": {"crystal's_gap": 1.96, "in_the_perfect_crystal": {"+1/−1": 0.69, "−1/−2": 1.54}, "window": [0.16, 1.69], "at_the_core": {"+1/0": 0.62, "0/−1": 1.28}, "binding_eV_with_the_Fermi_level_at_the_window's_ends": [1.81, 1.15]}}, "by_place": {"about": "r²SCAN's binding at each unlike place that it relaxed, with the charge +1 there and in the perfect crystal. A vacancy that hopped has no volume here.", "columns": ["x from the core's middle (Å)", "y", "the clean site's volume (% over the crystal's)", "nearest atoms", "binding (eV)"], "rows": [[0.1, 0.6, null, "2 P + 2 B at 1.69–2.54 Å from the defect's middle", 1.9], [0.1, 0.6, null, "2 P + 2 B at 1.73–2.54 Å from the defect's middle", 1.72], [0.3, 0.5, null, "2 B + 2 P at 1.59–2.15 Å from the defect's middle", 1.01], [-1.5, -0.2, 10.8, "4 B at 2.15–2.37 Å from the defect's middle", 0.91], [1.7, -0.2, 11.2, "4 B at 2.13–2.33 Å from the defect's middle", 0.89], [-0.4, -2.8, 5.3, "4 B at 1.88–2.50 Å from the defect's middle"], [-1.6, -0.2, -0.5, "4 B at 1.89–2.24 Å from the defect's middle"], [1.8, -0.2, 0.6, "4 B at 1.87–2.24 Å from the defect's middle"], [6.6, 7.6, 0.0, "4 B at 2.10–2.14 Å from the defect's middle", 0.01, "between the dislocations"]]}, "structures_in_r²SCAN": {"about": "Of the main states. Atoms are given in Å from the middle of the defect, with z along the line, and at the core y normal to {111}. The crystal's nearest neighbours are 1.96 Å apart.", "clean_core": {"period_ang": 6.42, "in_6.42_ang_of_line": {"rings_of_3_4_5_or_7_atoms": {"5": 3}, "atoms_without_their_four_usual_neighbours": {"B bonded to 1 B and 3 P": 2}}, "shortest_and_longest_bonds_ang": {"B–P": [1.9, 2.07], "B–B": [1.89, 1.89]}, "least_and_greatest_bond_angle_deg": [88, 128]}, "at_the_core": {"ang_from_the_core's_middle": 0.6, "side": "the extra half-plane's (compressed)", "nearest_atoms": "2 P + 2 B at 1.70–2.50 Å from the defect's middle", "moment_added_to_the_cell_muB": 1.0, "shape": "An atom of the other element has filled the vacancy, which leaves an antisite and a vacancy of that element.", "atoms": ["P 1.50 -0.75 0.26", "P 0.00 1.78 0.69", "B -2.01 -0.94 1.07", "B 0.00 -0.01 -2.50", "B -2.55 -0.21 -0.45", "B -0.92 2.47 -0.86", "P -1.64 -0.83 -2.09", "B 2.56 -0.16 -1.27", "B 1.38 -2.76 0.02", "B 1.79 2.49 0.55", "B 2.45 -0.15 1.95", "P 0.00 1.88 -2.52", "B -1.51 -2.62 1.27", "P -2.72 1.75 -0.72", "P -0.53 -3.38 -0.22", "P 2.70 1.82 -1.10", "P 1.62 -0.85 -2.95", "B -0.91 2.42 2.33"]}, "in_the_perfect_crystal": {"nearest_atoms": "3 P + 1 B at 1.97–2.37 Å from the defect's middle", "moment_added_to_the_cell_muB": 2.0, "charge_correction_eV": 0.1, "shape": "An atom of the other element has filled the vacancy, which leaves an antisite and a vacancy of that element.", "atoms": ["P -1.85 -0.66 0.00", "P 0.92 -0.66 -1.60", "P 0.92 -0.66 1.60", "B 0.00 2.37 0.00", "B 1.73 2.59 0.00", "B -0.86 2.59 -1.50", "B -0.86 2.59 1.50", "B 2.76 0.00 -1.60", "B 2.76 0.00 1.60", "B -2.76 0.00 -1.60", "B -2.76 0.00 1.60", "B 0.00 0.00 -3.19", "B 0.00 0.00 3.19", "B 0.92 -2.62 -1.60", "B 0.92 -2.62 1.60", "B -1.85 -2.62 0.00"]}}, "run_times": ["r²SCAN relaxation of the host alone in the dipole's cell, with a search for lower electronic states, in our DFT code (576 atoms): 23 s on one H100.", "a search of a defect's sites and shapes, with the learned potential PET-MAD, 2 runs (576 atoms): 330 to 377 s each on 16 vCPUs (AMD EPYC 9755).", "r²SCAN relaxation of the defect in the dipole's cell, with a search for lower electronic states, in our DFT code, 32 runs (575 atoms): 18 to 156 s each on one H100.", "relaxations with a learned potential, and not DFT, 21 runs (575 atoms): 3 to 11 s each on one shared H100.", "HSE06 single point of the defect in the dipole's cell, with a search for lower electronic states, in our DFT code, 3 runs (575 atoms): 31 to 39 s each on one H100.", "HSE06 single point of the host alone in the dipole's cell, with a search for lower electronic states, in our DFT code (576 atoms): 33 s on one H100.", "r²SCAN relaxation of carriers that the clean core traps, in the dipole's cell, with a search for lower electronic states, in our DFT code, 2 runs (576 atoms): 23 to 29 s each on one H100.", "dielectric-dependent r²SCAN hybrid single point of the defect in the dipole's cell, with a search for lower electronic states, in our DFT code (575 atoms): 45 s on one H100.", "dielectric-dependent r²SCAN hybrid single point of the host alone in the dipole's cell, with a search for lower electronic states, in our DFT code (576 atoms): 44 s on one H100.", "r²SCAN relaxation of the host alone in the perfect supercell, with a search for lower electronic states, in our DFT code (576 atoms): 20 s on one H100.", "r²SCAN relaxation of the defect in the perfect supercell, with a search for lower electronic states, in our DFT code, 11 runs (575 atoms): 21 to 147 s each on one H100.", "HSE06 single point of the defect in the perfect supercell, with a search for lower electronic states, in our DFT code, 5 runs (575 atoms): 32 to 69 s each on one H100.", "HSE06 single point of the host alone in the perfect supercell, with a search for lower electronic states, in our DFT code (576 atoms): 32 s on one H100.", "dielectric-dependent r²SCAN hybrid single point of the defect in the perfect supercell, with a search for lower electronic states, in our DFT code (575 atoms): 102 s on one H100.", "dielectric-dependent r²SCAN hybrid single point of the host alone in the perfect supercell, with a search for lower electronic states, in our DFT code (576 atoms): 41 s on one H100."]}